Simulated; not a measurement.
{"formula": "C8H5F3N2O", "space_group": "P-1", "property": "orbital make-up of the electronic states", "method": {"name": "r²SCAN+rVV10, with Löwdin's projections of the states", "program": "our DFT code", "known_error": "In our tests on 61 crystals, our DFT code and VASP agreed within 0.05 eV on a centre and 1 point on a share nine times in ten, but another choice of orbitals often changes a share by 10 to 60% of itself, and typically moves a centre by 0.1 eV, or by 0.3 for an early metal's d and 0.7 for a metal's p."}, "notes": ["Our DFT code projects the states on free atoms' orbitals, made orthogonal by Löwdin's method, and our own script averages over energy, so counts and shares are approximate.", "A shell's centre is the mean energy of the middle 80% of its filled states, over all its element's atoms, and its marks are the means around their 10% and 90% points. Its count includes its share of the bonds, so a formally empty shell has one too.", "Energies are from the valence-band top, and states are counted down to −12 eV. A shell may have gaps between its marks, so its centre is a mean and needn't be a level. Weight in a distant band can pull a mark far out, and the centre too.", "The shares of the highest filled and the lowest empty state are means over any states that are degenerate with them. Those within 0.3 eV can differ, since a flatter band nearby can outweigh that state.", "The rest of the states lies in shells that aren't named, such as most elements' outer s, or in no orbital, as between the atoms.", "The remaining notes are on the crystal's structure and ground state.", "In a crystal of molecules, the gap in r²SCAN+rVV10 was typically 35 to 45% narrower than by G₀W₀ in our tests."], "caution": "Some of these results are doubtful; see the notes after them.", "values": {"filled_shells": {"C 2p": {"electrons_per_atom": 2.4, "centre_eV": -5.56, "lower_mark_eV": -9.9, "upper_mark_eV": -2.0}, "H 1s": {"electrons_per_atom": 0.6, "centre_eV": -5.76, "lower_mark_eV": -10.4, "upper_mark_eV": -3.4}, "O 2p": {"electrons_per_atom": 4.7, "centre_eV": -3.2, "lower_mark_eV": -6.7, "upper_mark_eV": -0.7}, "N 2p": {"electrons_per_atom": 3.6, "centre_eV": -4.58, "lower_mark_eV": -10.1, "upper_mark_eV": -1.8}, "F 2p": {"electrons_per_atom": 5.2, "centre_eV": -6.19, "lower_mark_eV": -9.9, "upper_mark_eV": -4.3}}, "shares_within_0.3_eV_of_the_valence_band_top_percent": {"C 2p": 57, "O 2p": 22, "N 2p": 19, "H 1s": 1, "the rest": 1}, "shares_within_0.3_eV_of_the_conduction_band_bottom_percent": {"C 2p": 70, "N 2p": 21, "H 1s": 3, "F 2p": 2, "the rest": 3}, "shares_of_the_highest_filled_state_percent": {"C 2p": 55, "O 2p": 22, "N 2p": 21, "H 1s": 1, "the rest": 1}, "shares_of_the_lowest_empty_state_percent": {"C 2p": 69, "N 2p": 22, "H 1s": 3, "F 2p": 2, "the rest": 3}}, "structure": {"cell": {"a": 7, "b": 7.109, "c": 8.31, "alpha": 106.2, "beta": 93.53, "gamma": 107.46}, "sites": [["C", "2i", 0.0173, 0.251, 0.0324], ["C", "2i", 0.0531, 0.2595, 0.3267], ["C", "2i", 0.0906, 0.2991, 0.8891], ["C", "2i", 0.1377, 0.3002, 0.1877], ["C", "2i", 0.1542, 0.8365, 0.6924], ["C", "2i", 0.1985, 0.8545, 0.9888], ["C", "2i", 0.2603, 0.897, 0.5565], ["C", "2i", 0.3645, 0.4043, 0.2096], ["H", "2i", 0.1453, 0.2991, 0.4483], ["H", "2i", 0.1702, 0.8108, 0.4318], ["H", "2i", 0.2867, 0.0626, 0.5779], ["H", "2i", 0.4077, 0.8751, 0.5619], ["H", "2i", 0.4243, 0.9639, 0.8578], ["O", "2i", 0.316, 0.9163, 0.1246], ["N", "2i", 0.1423, 0.3399, 0.7696], ["N", "2i", 0.2688, 0.8888, 0.8445], ["F", "2i", 0.4096, 0.6099, 0.2418], ["F", "2i", 0.4412, 0.3327, 0.0702], ["F", "2i", 0.4621, 0.3741, 0.3391]], "relaxed_in": "r²SCAN+rVV10", "starting_structure": "a measured one from the Crystallography Open Database"}, "ground_state": {"method": "r²SCAN+rVV10", "program": "our DFT code", "energy_above_hull_meV_per_atom": 266, "magnetic_order": "none"}, "notes_on_the_results": {"notes": ["What a shell has below the lowest energy that is counted, as in the 2s bands of N, O and F, is left out, so its count can be short. That limit may run through a band here, so the marks and centres of H 1s and N 2p may depend on it.", "The remaining notes are on the crystal's structure and ground state.", "Its volume ends 10% smaller and its cell's b ends 6% shorter than in the measured structure from which it began. The calculation leaves out thermal and zero-point expansion."]}, "run_times": {"this_property": ["Our DFT code, r²SCAN+rVV10 single point with density of states (38 atoms, 4×4×4 k-mesh, 567-point k-mesh for the density of states): 68 s on 16 vCPUs (AMD EPYC)."]}}